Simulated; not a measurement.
{"formula": "SrMgPt", "space_group": "P-62m", "property": "relaxed structure and formation energy", "method": {"name": "r²SCAN", "program": "our DFT code", "known_error": "On alloys and other crystals with few anions or none in our tests, it missed measured formation enthalpies by 0.05 eV per atom and volumes by 1.5% on average. Its competing phases and elements may have used any of our builds. Put on one zero, their energies agreed within 0.13 meV per atom in nine of ten, but about one magnetic run in fifty ended in another state."}, "notes": ["A learned potential took the relaxation's first steps, and DFT finished it. No distortion of lower symmetry was looked for, except any that an order of spins or orbitals brings, so the crystal may be unstable against one.", "The values with spin–orbit coupling rest on a further run, with no atom moved. All the others leave it out. In our tests on six compounds, our DFT code and VASP differed by 0.01 eV per atom on average in the coupling's effect on the formation energy.", "The hull is built from a list of measured and predicted phases of these elements, in the same method. Most of those were relaxed by a learned potential and then loosely by DFT, which in a few left the potential's cell as it was.", "In our tests the cohesive energies of 22 transition metals missed by 0.4 eV per atom on average, and a compound carries its elements' errors in proportion.", "The states at the Fermi level are averaged over about 0.1 eV.", "A label such as Pt1 counts that element's sites, in the structure's order.", "The formation energy is relative to fcc Sr (ferromagnetic in r²SCAN, unlike the real metal; the moments lower that metal by about 8 meV per Sr atom), hcp Mg and fcc Pt."], "caution": "Some of these results are doubtful; see the notes after them.", "values": {"formation_energy_eV_per_atom": -0.769, "energy_above_hull_meV_per_atom": 29, "cohesive_energy_eV_per_atom": 3.83, "band_gap_eV": 0.0, "states_at_fermi_level_per_eV_per_atom": 0.32, "unenhanced_sommerfeld_coefficient_mJ_per_K2_per_mol_of_atoms": 0.75, "density_g_per_cm3": 7.09, "volume_Å3_per_atom": 23.97, "magnetic_order": "none", "formation_energy_with_spin_orbit_eV_per_atom": -0.73, "band_gap_with_spin_orbit_eV": 0.0, "states_at_fermi_level_with_spin_orbit_per_eV_per_atom": 0.33, "dimensions_of_bonding": 3, "is_polar": false, "nearest_neighbours_Å": {"Mg–Pt": 2.83, "Sr–Pt": 3.14}, "neighbours": {"Sr": "5 Pt (1 at 3.14 and 4 at 3.15 Å) and 6 Mg (2 at 3.41 and 4 at 3.50 Å)", "Mg": "4 Pt (2 at 2.83 and 2 at 2.94 Å), 2 Mg at 3.10 Å and 6 Sr (2 at 3.41 and 4 at 3.50 Å)", "Pt1": "6 Mg at 2.83 Å and 3 Sr at 3.14 Å", "Pt2": "3 Mg at 2.94 Å and 6 Sr at 3.15 Å"}, "shortest_distances_of_other_pairs_Å": {"Sr–Sr": 3.92}, "lowest_mixture_of_other_formulas": [{"formula": "Sr2Mg4Pt3", "space_group": "P-62m", "share_of_atoms": 0.75, "formation_energy_eV_per_atom": -0.775, "structure_is_by_analogy": true}, {"formula": "Sr2Pt", "space_group": "Fm-3m", "share_of_atoms": 0.25, "formation_energy_eV_per_atom": -0.714, "structure_is_from": "Alexandria"}], "energy_above_that_mixture_meV_per_atom": -9}, "structure": {"cell": {"a": 7.542, "c": 4.379}, "sites": [["Sr", "3f", 0.4167, 0, 0], ["Mg", "3g", 0.7626, 0, 0.5], ["Pt", "1a", 0, 0, 0], ["Pt", "2d", "1/3", "2/3", 0.5]], "relaxed_in": "r²SCAN", "before_relaxation": {"source": "a calculated one from the Open Quantum Materials Database", "space_group": "P-62m", "cell": {"a": 7.486, "c": 4.424}, "sites": [["Sr", "3f", 0.4177, 0, 0], ["Mg", "3g", 0.761, 0, 0.5], ["Pt", "1a", 0, 0, 0], ["Pt", "2d", "1/3", "2/3", 0.5]]}}, "notes_on_the_results": {"notes": ["The crystal lies 29 meV per atom above another structure of this formula, one from OQMD in space group P4/nmm. That structure has a formation energy of −0.798 eV per atom and 24.5 Å³ per atom, and is listed with 6 atoms in its primitive cell. On its own mesh of k-points, that structure's gap is zero in r²SCAN.", "Another structure of this formula, one from the Materials Project in space group Pnma, lies 25 meV per atom below the crystal.", "No lower state came from starting with parallel spins."]}, "run_times": {"relaxation_and_ground_state": ["The learned potential PET-MAD, first guess at the structure, which DFT may not use (9 atoms): 10 s on 4 vCPUs (AMD EPYC).", "Our DFT code, r²SCAN single point, 5 runs (9 atoms): from 14 s (200 k-points, light settings) to 36 s (45 k-points, spin-polarised) on 4 vCPUs (Intel Xeon), summing to 2.2 min.", "Our DFT code, r²SCAN relaxation (9 atoms, 225 k-points, 5 steps): 32 s on 4 vCPUs (Intel Xeon).", "Our DFT code, r²SCAN relaxation (9 atoms, 539 k-points, 4 steps): 9 s on 16 vCPUs (AMD EPYC).", "Our DFT code, r²SCAN single point with band energies (9 atoms, 243 k-points, bands at 116 k-points): 17 s on 16 vCPUs (Intel Xeon).", "Our DFT code, r²SCAN single point with density of states (9 atoms, 112 k-points, 896-point k-mesh for the density of states): 28 s on 4 vCPUs (Intel Xeon).", "Our DFT code, r²SCAN+SOC single point with density of states (9 atoms, 112 k-points, 896-point k-mesh for the density of states): 18 s on 16 vCPUs (AMD EPYC).", "Together these used 25 vCPU-minutes."]}}